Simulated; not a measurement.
{"formula": "LiHgPO4", "space_group": "I-4", "property": "effective masses", "method": {"name": "r²SCAN without spin–orbit coupling or phonons, as the bare bands' conductivity masses, averaged over each edge's carriers at 300 K", "program": "The DFT code and BoltzTraP2 26.3.1", "known_error": "We have no test on bands as narrow as its holes', whose masses depend strongly on the functional, and whose real carriers often hop as small polarons, while in our tests the electrons' masses of 12 semiconductors were 8% off HSE06's."}, "notes": ["A carrier's mass is the harmonic mean over directions.", "The distance to the next band is the least at one k-point, among the states within 0.1 eV of the edge.", "Spin–orbit coupling on its heavy atoms can change the masses markedly.", "Coordinates of k are in the reciprocal axes of the conventional cell.", "The remaining notes are on the crystal's structure and ground state.", "The gap in r²SCAN is typically 20 to 30% too narrow, by our tests."], "caution": "Some of these results are doubtful; see the notes after them.", "structure": {"cell": {"a": 5.029, "c": 7.509}, "sites": [["Li", "2a", 0, 0, 0], ["Hg", "2b", 0, 0, 0.5], ["P", "2c", 0, 0.5, 0.25], ["O", "8g", 0.1525, 0.2965, 0.1344]], "relaxed_in": "r²SCAN", "starting_structure": "a calculated one from the Alexandria database"}, "values": {"electron_mass_mₑ": 0.65, "electron_masses_by_direction_mₑ": {"in the ab plane": 0.67, "along c": 0.62}, "electron_density_of_states_mass_mₑ": 0.64, "effective_density_of_conduction_states_at_300_K_per_cm3": 1.3e+19, "conduction_bottom_at": "Γ", "distance_to_the_next_conduction_band_eV": "over 5", "hole_mass_mₑ": 7.4, "hole_masses_by_direction_mₑ": {"in the ab plane": 7.1, "along c": 8.3}, "hole_density_of_states_mass_mₑ": 22, "effective_density_of_valence_states_at_300_K_per_cm3": 2.5e+21, "valence_top_at": "zone-boundary point k = (0.5, 0.5, 0)", "distance_to_the_next_valence_band_eV": 0.27}, "ground_state": {"method": "r²SCAN", "program": "dft", "energy_above_hull_meV_per_atom": 23, "magnetic_order": "none"}, "notes_on_the_results": {"notes": ["Electrons, whose edge lies at Γ: 0.67 mₑ in the ab plane and 0.62 along c, with a harmonic mean of 0.65. Their density-of-states mass, with all bands and valleys, is 0.64 mₑ. At the edge's own wavevector, the next band lies 5.91 eV higher. Among the states within 0.1 eV of the edge, that vertical distance falls to about 5.71 eV.", "HSE06 puts the valence top at zone-boundary point k = (0.5, 0, 0.5), so the holes' masses may differ from these.", "The remaining notes are on the crystal's structure and ground state.", "The crystal lies 23 meV per atom above another structure of this formula, a measured one (COD 4128030) in space group P-42_1m."]}, "run_times": {"this_property": ["r²SCAN single point with band energies, 5 runs (7 atoms, 5×5×5 k-mesh): from 8 s (bands at 78 k-points) to 20 s (bands at 320 k-points) on 4 vCPUs (Intel Xeon), summing to 73 s.", "BoltzTraP2, band interpolation and Boltzmann transport (7 atoms, 4 bands, 603 irreducible k-points): 10 s on 4 vCPUs (AMD EPYC).", "Together these used 5.5 vCPU-minutes."]}}